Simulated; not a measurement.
{"formula": "BaAl2Cl8", "space_group": "P2/c", "property": "band gap", "method": {"name": "HSE06, without phonons or spin–orbit coupling, but for the values that name the coupling", "program": "dft"}, "notes": ["Coordinates of k are in the reciprocal axes of the conventional cell."], "caution": "The crystal's structure or ground state is in some doubt; see the notes after the results.", "structure": {"cell": {"a": 7.541, "b": 7.114, "c": 12.41, "beta": 102.79}, "sites": [["Ba", "2e", 0, 0.1405, 0.25], ["Al", "4g", 0.2114, 0.2807, 0.947], ["Cl", "4g", 0.0728, 0.208, 0.602], ["Cl", "4g", 0.2602, 0.4441, 0.3897], ["Cl", "4g", 0.2929, 0.28, 0.1239], ["Cl", "4g", 0.3554, 0.0749, 0.8734]], "relaxed_in": "r²SCAN+rVV10", "starting_structure": "a calculated one from the Materials Project"}, "values": {"band_gap_eV": 6.94, "gap_type": "indirect", "valence_top_at": "zone-boundary point k = (0.5, 0, 0)", "conduction_bottom_at": "Γ", "least_direct_gap_eV": 7.0, "least_direct_gap_at": "Γ", "band_gap_with_spin_orbit_eV": 6.93}, "ground_state": {"method": "r²SCAN+rVV10", "program": "dft", "energy_above_hull_meV_per_atom": 0, "band_gap_eV": 6.19, "magnetic_order": "none"}, "notes_on_the_results": {"notes": ["The gap with spin–orbit coupling is HSE06's, less the 0.01 eV that the coupling takes from the gap in r²SCAN on this structure.", "The remaining notes are on the crystal's structure and ground state.", "Learned potentials relaxed some other structures of this formula and put them higher, and DFT didn't calculate them, so one may still be lower."], "on_the_method": {"known_error": "In our tests on 19 halides to which it gave over 6 eV, HSE06 was 2 eV narrower than the measured gap on average."}}, "run_times": {"this_property": ["HSE06 single point with band energies (22 atoms, 12 k-points, bands at 6 k-points): 22 s on 32 vCPUs (AMD EPYC).", "r²SCAN single point (22 atoms, 18 k-points): 15 s on 4 vCPUs (AMD EPYC).", "r²SCAN single point (22 atoms, 60 k-points): 10 s on 16 vCPUs (AMD EPYC).", "r²SCAN single point with band energies, 2 runs (22 atoms, 18 k-points): 13 s (bands at 22 k-points) and 24 s (bands at 69 k-points) on 16 vCPUs (AMD EPYC).", "r²SCAN+SOC single point with band energies (22 atoms, 18 k-points, with a search for the band edges over many further k-points): 30 s on 16 vCPUs (AMD EPYC).", "Together these used 33 vCPU-minutes.", "Of these, the runs added for a study of the band edges with spin–orbit coupling (methods run: r²SCAN, r²SCAN+SOC) used 22 vCPU-minutes.", "A calculation may also rest on runs that weren't added for it."]}}